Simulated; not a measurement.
{"formula": "TaFe2B4", "space_group": "Immm", "property": "relaxed structure and formation energy", "method": {"name": "r²SCAN", "program": "dft", "known_error": "On magnetic metals in our tests, it missed measured formation enthalpies by 0.08 eV per atom and volumes by 2% on average. Its competing phases and elements may have used any of our builds. Put on one zero, their energies agreed within 0.13 meV per atom in nine of ten, but about one magnetic run in fifty ended in another state."}, "notes": ["A learned potential took the relaxation's first steps, and DFT finished it. No distortion of lower symmetry was looked for, except any that an order of spins or orbitals brings, so the crystal may be unstable against one.", "The values with spin–orbit coupling rest on a further run, with no atom moved and the spins started along c. All the others leave it out.", "The hull is built from a list of measured and predicted phases of these elements, in the same method. Most of those were relaxed by a learned potential and then loosely by DFT, which in a few left the potential's cell as it was.", "In our tests the cohesive energies of 22 transition metals missed by 0.4 eV per atom on average, and a compound carries its elements' errors in proportion.", "The states at the Fermi level are averaged over about 0.1 eV.", "A label such as B1 counts that element's sites, in the structure's order.", "The formation energy is relative to bcc Ta, ferromagnetic bcc Fe and α-rhombohedral B.", "Our list of phases has no other structure of this formula, so none was compared.", "r²SCAN puts the magnetic metals Cr, Fe and Co too low in energy beside many of their compounds, so one that has been made can seem unstable, most of all where that element is among its competing phases. In our tests, the formation energies of CoSb, Co₂P, Zr₂Co, HfCo₂, FeGe, FeSi and Cr₃Si lay about 0.1 to 0.2 eV per atom above measured ones, but those of Pt's alloys with Cr or Fe (CrPt₃, FePt, FePt₃ and Fe₃Pt) lay about as far below.", "r²SCAN can give a metal moments that are too large, or that the real one lacks, and can choose the wrong order."], "caution": "Some of these results are doubtful; see the notes after them.", "structure": {"cell": {"a": 2.993, "b": 3.184, "c": 12.677}, "sites": [["Ta", "2a", 0, 0, 0], ["Fe", "4j", 0.5, 0, 0.1852], ["B", "4i", 0, 0, 0.4268], ["B", "4j", 0.5, 0, 0.3514]], "relaxed_in": "r²SCAN", "before_relaxation": {"source": "a calculated one, made by putting other elements into a structure from the Materials Project or the Crystallography Open Database and relaxing it with the learned potential PET-OMat", "space_group": "Immm", "cell": {"a": 3.01, "b": 3.186, "c": 12.527}, "sites": [["Ta", "2a", 0, 0, 0], ["Fe", "4j", 0.5, 0, 0.1862], ["B", "4i", 0, 0, 0.4254], ["B", "4j", 0.5, 0, 0.3494]]}}, "values": {"formation_energy_eV_per_atom": -0.445, "energy_above_hull_meV_per_atom": 34, "cohesive_energy_eV_per_atom": 6.45, "band_gap_eV": 0.0, "states_at_fermi_level_per_eV_per_atom": 0.31, "unenhanced_sommerfeld_coefficient_mJ_per_K2_per_mol_of_atoms": 0.72, "density_g_per_cm3": 9.23, "volume_Å3_per_atom": 8.63, "magnetic_order": "antiferromagnetic", "kind_of_order_is_decided_in_this_method": true, "net_moment_μB_per_formula_unit": 0.0, "formation_energy_with_spin_orbit_eV_per_atom": -0.442, "band_gap_with_spin_orbit_eV": 0.0, "states_at_fermi_level_with_spin_orbit_per_eV_per_atom": 0.31, "dimensions_of_bonding": 3, "is_polar": false, "nearest_neighbours_Å": {"B–B": 1.78, "Fe–B": 2.11, "Ta–B": 2.37}, "neighbours": {"Ta": "12 B (8 at 2.37 and 4 at 2.47 Å), 4 Fe at 2.78 Å and 4 Ta (2 at 2.99 and 2 at 3.18 Å)", "Fe": "7 B (1 at 2.11, 2 at 2.13 and 4 at 2.23 Å), 4 Fe at 2.73 Å and 2 Ta at 2.78 Å", "B1": "3 B (2 at 1.78 and 1 at 1.85 Å), 2 Fe at 2.13 Å and 4 Ta at 2.37 Å", "B2": "2 B at 1.78 Å (115° apart), 5 Fe (1 at 2.11 and 4 at 2.23 Å) and 2 Ta at 2.47 Å"}, "lowest_mixture_of_other_formulas": [{"formula": "Ta5B12", "space_group": "R-3m", "share_of_atoms": 0.486, "formation_energy_eV_per_atom": -0.711, "structure_is_from": "our own calculations"}, {"formula": "Fe3B2", "space_group": "P4/mbm", "share_of_atoms": 0.286, "formation_energy_eV_per_atom": -0.254, "structure_is_from": "OQMD"}, {"formula": "FeB", "space_group": "Cmcm", "share_of_atoms": 0.229, "formation_energy_eV_per_atom": -0.265, "structure_is_from": "the Materials Project"}], "energy_above_that_mixture_meV_per_atom": 34}, "notes_on_the_results": {"notes": ["The relaxed crystal is itself among the listed phases, one built by analogy with a form of TaMn₂B₄.", "In its magnetic order, a distortion shifts atoms by up to 0.01 Å, which is averaged out in the structure that is given."]}, "run_times": {"relaxation_and_ground_state": ["The learned potential PET-OMat, first guess at the structure, which DFT may not use (7 atoms): 7 s on 4 vCPUs (AMD EPYC).", "r²SCAN single point, 11 runs: from 6 s (7 atoms, 512 k-points, light settings) to 20 s (14 atoms, 256 k-points, spin-polarised, light settings) on 4 vCPUs, summing to 2.2 min.", "r²SCAN single point, 13 runs (spin-polarised): from 7 s (14 atoms, 288 k-points, light settings) to 24 s (14 atoms, 864 k-points) on 16 vCPUs (AMD EPYC), summing to 2.4 min.", "r²SCAN relaxation, 6 runs (spin-polarised): from 11 s (7 atoms, 675 k-points, 7 steps) to 24 s (14 atoms, 360 k-points, 7 steps) on 16 vCPUs (AMD EPYC), summing to 1.7 min.", "r²SCAN single point with band energies (14 atoms, 864 k-points, bands at 561 k-points, spin-polarised): 32 s on 16 vCPUs (AMD EPYC).", "r²SCAN single point with density of states (14 atoms, 200 k-points, 1,600-point k-mesh for the density of states, spin-polarised): 20 s on 16 vCPUs (AMD EPYC).", "r²SCAN+SOC single point with density of states (14 atoms, 200 k-points, 1,600-point k-mesh for the density of states): 74 s on 16 vCPUs (Intel Xeon).", "Together these used 1.8 vCPU-hours."]}}